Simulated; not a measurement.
{"formula": "C10H16Cl4CuN2", "space_group": "P1", "property": "effective masses", "method": {"name": "r²SCAN+rVV10 without spin–orbit coupling or phonons, as the bare bands' conductivity masses, averaged over each edge's carriers at 300 K", "program": "The DFT code and BoltzTraP2 26.3.1"}, "notes": ["A carrier's mass is the harmonic mean over directions.", "The distance to the next band is the least at one k-point, among the states within 0.1 eV of the edge.", "A density-of-states mass is that of one band with both spins which would hold as many carriers.", "The moments are held in their order, which a real crystal may have lost at 300 K. Another order, even of nearly the same energy, can halve or double a heavy mass.", "Values are capped at 50 mₑ. A heavier mass is only rough, and the interpolation's noise can make it far too light.", "Coordinates of k are in the reciprocal axes of the conventional cell.", "The remaining notes are on the crystal's structure and ground state.", "r²SCAN binds monovalent Cu in halides too weakly against divalent Cu and the metal, by 0.3 to 0.5 eV for each Cu atom in our tests against measurement. So it makes the real CuCl, CuBr and CuI unstable, and halides with less Cu too stable.", "Without a U, the gap in r²SCAN+rVV10 of a compound with moments on an open d shell can be several times too narrow.", "r²SCAN+rVV10 can choose the wrong magnetic order, or give one to a crystal that really has none."], "caution": "Some of these results are doubtful; see the notes after them.", "structure": {"cell": {"a": 7.734, "b": 7.812, "c": 11.859, "alpha": 87.02, "beta": 89.19, "gamma": 88.92}, "sites": [["N", "1a", 0, 0, 0], ["N", "1a", 0.1303, 0.4058, 0.315], ["N", "1a", 0.4078, 0.9414, 0.4788], ["N", "1a", 0.6194, 0.6087, 0.821], ["H", "1a", 0.0069, 0.4575, 0.3159], ["H", "1a", 0.0527, 0.8299, 0.8125], ["H", "1a", 0.068, 0.0193, 0.9245], ["H", "1a", 0.0416, 0.8592, 0.1529], ["H", "1a", 0.1037, 0.2334, 0.0478], ["H", "1a", 0.0899, 0.2938, 0.4747], ["H", "1a", 0.1126, 0.7546, 0.029], ["H", "1a", 0.1736, 0.9315, 0.3899], ["H", "1a", 0.1567, 0.8875, 0.5386], ["H", "1a", 0.1733, 0.5163, 0.156], ["H", "1a", 0.2511, 0.7314, 0.4508], ["H", "1a", 0.2329, 0.9274, 0.078], ["H", "1a", 0.3023, 0.1346, 0.5736], ["H", "1a", 0.4136, 0.8357, 0.6433], ["H", "1a", 0.4813, 0.4048, 0.1502], ["H", "1a", 0.4759, 0.9297, 0.4037], ["H", "1a", 0.5013, 0.5487, 0.8257], ["H", "1a", 0.5889, 0.2232, 0.3138], ["H", "1a", 0.5533, 0.7304, 0.5471], ["H", "1a", 0.5459, 0.7411, 0.9603], ["H", "1a", 0.5648, 0.2459, 0.6245], ["H", "1a", 0.5981, 0.1241, 0.9816], ["H", "1a", 0.6686, -0.0256, 0.6914], ["H", "1a", 0.6691, 0.2138, 0.4942], ["H", "1a", 0.6977, 0.4769, 0.6816], ["H", "1a", 0.7034, 0.1225, 0.8494], ["H", "1a", 0.7683, 0.9459, 0.5587], ["H", "1a", 0.7766, 0.3626, 0.0154], ["H", "1a", 0.7668, 0.9029, 0.0617], ["H", "1a", 0.9086, 0.3179, 0.8973], ["H", "1a", 0.9895, 0.6127, 0.6756], ["H", "1a", 0.9307, 0.1498, 0.1357], ["Cu", "1a", 0.2245, 0.2897, 0.7749], ["Cu", "1a", 0.7454, 0.7534, 0.2968], ["C", "1a", 0.1043, 0.8758, 0.0704], ["C", "1a", 0.1824, 0.3103, 0.4056], ["C", "1a", 0.2316, 0.4395, 0.2242], ["C", "1a", 0.2348, 0.8678, 0.463], ["C", "1a", 0.3482, 0.2406, 0.4075], ["C", "1a", 0.3985, 0.3752, 0.2224], ["C", "1a", 0.4021, 0.1284, 0.5077], ["C", "1a", 0.4576, 0.2751, 0.3147], ["C", "1a", 0.5064, 0.8542, 0.574], ["C", "1a", 0.5804, 0.1571, 0.5572], ["C", "1a", 0.647, -0.0213, 0.6008], ["C", "1a", 0.6487, 0.722, 0.8991], ["C", "1a", 0.7356, 0.5691, 0.741], ["C", "1a", 0.7245, 0.1175, 0.9402], ["C", "1a", 0.8034, 0.8088, 0.8978], ["C", "1a", 0.8177, 0.9481, 0.9791], ["C", "1a", 0.8448, 0.2611, -0.0274], ["C", "1a", 0.8941, 0.6467, 0.7386], ["C", "1a", 0.9282, 0.7678, 0.8169], ["C", "1a", 0.9781, 0.1728, 0.0492], ["Cl", "1a", 0.2931, 0.439, 0.9271], ["Cl", "1a", 0.321, 0.0263, 0.8361], ["Cl", "1a", 0.3048, 0.4928, 0.6474], ["Cl", "1a", 0.4934, 0.8485, 0.2211], ["Cl", "1a", 0.8089, 0.556, 0.1715], ["Cl", "1a", 0.8392, 0.6005, 0.4492], ["Cl", "1a", 0.8468, 0.0118, 0.333], ["Cl", "1a", 0.9951, 0.1945, 0.6861]], "relaxed_in": "r²SCAN+rVV10", "starting_structure": "a measured one from the Crystallography Open Database"}, "values": {"electron_mass_mₑ": "over 50", "electron_masses_by_direction_mₑ": {"along [110]": "over 50", "along [1−10]": "over 50", "normal to the ab plane": "over 50"}, "electron_density_of_states_mass_mₑ": 12, "effective_density_of_conduction_states_at_300_K_per_cm3": 1.1e+21, "conduction_bottom_at": "near k = (0.17, −0.33, 0.13)", "distance_to_the_next_conduction_band_of_its_spin_eV": 0.05, "distance_to_the_conduction_bottom_of_the_other_spin_eV": 1.61, "hole_mass_mₑ": "over 50", "hole_masses_by_direction_mₑ": {"at 8° from b": "over 50", "at 9° from the normal to the ab plane": "over 50", "at 4° from the normal to the bc plane": "over 50"}, "hole_density_of_states_mass_mₑ": 16, "effective_density_of_valence_states_at_300_K_per_cm3": 1.7e+21, "valence_top_at": "zone-boundary point k = (0.5, 0, 0.5)", "distance_to_the_next_valence_band_of_its_spin_eV": 0.05, "distance_to_the_valence_top_of_the_other_spin_eV": 0.0}, "ground_state": {"method": "r²SCAN+rVV10", "program": "dft", "energy_above_hull_meV_per_atom": 141, "magnetic_order": "ferromagnetic", "kind_of_order_is_decided_in_this_method": false}, "notes_on_the_results": {"notes": ["Electrons, whose edge lies at a point near k = (0.17, −0.33, 0.13): 130 mₑ along [110], 260 along [1−10] and 1400 normal to the ab plane, with a harmonic mean of 250. Their density-of-states mass, that of one band with both spins which would hold as many carriers as all their valleys do, is 12.1 mₑ. At the edge's own wavevector, the next band of its spin lies 0.07 eV higher. Among the states within 0.1 eV of the edge, that vertical distance falls to about 0.05 eV. The other spin's edge lies about 1.61 eV higher.", "Holes, whose edge lies at the zone-boundary point k = (0.5, 0, 0.5): 66 mₑ at 8° from b, 150 at 9° from the normal to the ab plane and 320 at 4° from the normal to the bc plane, with a harmonic mean of 120. Their density-of-states mass, that of one band with both spins which would hold as many carriers as all their valleys do, is 16.3 mₑ. At the edge's own wavevector, the next band of its spin lies 0.08 eV lower. Among the states within 0.1 eV of the edge, that vertical distance falls to about 0.05 eV. The other spin's edge lies at about the same level.", "HSE06 puts the conduction bottom at zone-boundary point k = (0, 0.5, 0), so the electrons' masses may differ from these.", "The gap of these bands, 1.25 eV, is well under HSE06's, 2.90, but HSE06 can overstate the gaps of such compounds, so either may be the nearer.", "The remaining notes are on the crystal's structure and ground state.", "The crystal's relaxation moved far from the starting structure.", "Its volume ends 7% smaller than in the measured structure from which it began. The calculation leaves out thermal and zero-point expansion.", "The magnetic order is undecided, since the lowest states are too close to rank with confidence. The spins lie 7.5 Å or more apart and hardly couple, so they would be paramagnetic at all but the lowest temperatures."], "on_the_method": {"known_error": "We have no test on magnets or on crystals of molecules or on bands as narrow as its electrons' and holes', whose masses depend strongly on the functional, and whose real carriers often hop as small polarons."}}, "run_times": {"this_property": ["r²SCAN+rVV10 single point with band energies, 5 runs (66 atoms, 60 k-points, spin-polarised): from 69 s (bands at 1 k-point) to 11 min (bands at 320 k-points) on 16 vCPUs (Intel Xeon), summing to 27 min.", "BoltzTraP2, band interpolation and Boltzmann transport (66 atoms, 14 bands, 46 irreducible k-points): 4 s on 4 vCPUs (AMD EPYC).", "Together these used 7.2 vCPU-hours."]}}